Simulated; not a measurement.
{"material": "amorphous As₃₉Ge₂₄Se₃₇", "nominal_atomic_percent": {"As": 39.0, "Ge": 24.0, "Se": 37.0}, "how_its_cells_were_made": "A learned potential (a NEP) cooled 6 melts of about 99 atoms (starting temperature 1200 K) at 0.7 K/ps, under 0.3 GPa, and another, PET-MAD, annealed them. VASP, in r²SCAN+rVV10 without spin, then relaxed each glass's atoms and volume at 0 K. The melts were cooled under a load, which was chosen to bring six trial glasses near their measured densities. So fast a quench leaves more disorder than a real glass has, and the composition may really crystallise or unmix.", "cell": "Number 2 of 6. One cell's values scatter about the glass's.", "atoms_in_the_cell": {"As": 38, "Ge": 24, "Se": 36}, "structure": {"method": "A learned potential's quench, last relaxed in r²SCAN+rVV10 by our DFT code.", "cubic_cell_side_angstrom": 13.938, "positions_angstrom": {"As": [[9.78, 4.85, 5.98], [2.82, 2.34, 3.07], [6.44, 12.87, 0.17], [7.71, 12.33, 3.46], [1.18, 4.17, 2.69], [4.86, 3.68, 2.69], [4.68, 10.49, 11.88], [3.55, 8.27, 5.97], [12.92, 12.28, 3.42], [5.93, 1.09, 4.87], [2.69, 3.02, 11.66], [1.97, 12.55, 2.28], [3.11, 0.64, 1.33], [10.59, 11.76, 9.88], [4.97, 13.58, 6.67], [3.96, 3.45, 9.53], [11.57, 2.63, 1.01], [4.74, 11.72, 5.04], [8.07, 1.72, 1.84], [3.24, 5.61, 2.75], [2.99, 7.05, 13.12], [9.97, 8.72, 13.71], [6.92, 7.23, 7.22], [5.41, 13.22, 3.23], [10.3, 2.11, 3.04], [5.9, 8.46, 5.26], [11.99, 6.0, 3.31], [11.66, 4.03, 11.84], [7.48, 8.95, 0.22], [11.0, 9.42, 8.92], [7.14, 0.35, 10.51], [2.84, 5.67, 9.17], [11.14, 4.23, 9.42], [8.6, 13.29, 1.32], [2.34, 11.69, 4.54], [9.25, 7.31, 6.39], [0.38, 0.45, 3.82], [6.04, 4.13, 10.7]], "Ge": [[6.28, 5.32, 5.84], [5.03, 2.91, 12.63], [2.83, 9.38, 3.84], [7.01, 10.91, 12.61], [10.23, 6.27, 0.26], [13.84, 7.1, 4.55], [13.51, 5.63, 11.22], [1.75, 13.24, 8.24], [13.39, 1.08, 1.62], [11.05, 8.3, 3.51], [2.11, 5.44, 11.48], [12.24, 5.0, 1.07], [1.35, 0.95, 10.31], [4.76, 8.04, 11.68], [4.91, 11.53, 9.63], [8.4, 10.7, 10.49], [3.08, 6.0, 5.16], [3.35, 11.2, 0.58], [12.44, 2.15, 9.15], [12.16, 0.01, 6.37], [12.66, 9.4, 10.73], [1.32, 8.71, 12.42], [6.67, 1.0, 12.78], [9.97, 4.53, 3.58]], "Se": [[7.79, 3.54, 6.09], [7.49, 2.53, 9.62], [10.7, 1.03, 7.89], [1.11, 8.01, 2.75], [12.95, 7.68, 12.53], [6.94, 7.29, 12.48], [4.4, 7.46, 9.38], [8.53, 2.31, 13.49], [5.23, 4.52, 0.42], [8.6, 5.54, 1.88], [6.99, 11.06, 8.56], [6.05, 6.5, 3.77], [8.89, 8.51, 4.34], [2.85, 0.72, 6.56], [12.9, 0.9, 11.1], [8.21, 0.21, 5.0], [4.23, 4.26, 6.31], [1.01, 9.28, 10.1], [12.02, 13.09, 1.32], [13.7, 12.29, 7.08], [12.74, 6.0, 8.98], [9.76, 5.49, 12.03], [12.93, 1.91, 5.18], [0.59, 4.95, 0.45], [4.76, 13.86, 10.3], [1.16, 1.04, 13.89], [10.96, 12.54, 4.87], [1.02, 10.45, 13.92], [0.71, 2.49, 8.41], [11.93, 11.34, 11.86], [11.11, 9.76, 1.66], [4.39, 9.45, 2.04], [0.88, 5.71, 6.12], [3.18, 11.16, 8.08], [9.2, 8.44, 10.21], [12.48, 8.86, 5.35]]}}, "density": {"method": "The volume that VASP's r²SCAN+rVV10 gave after the learned potential's quench.", "known_error": "It was about 4% under the measured density in 32 chalcogenide glasses and films.", "g_per_cm3": 4.56}, "thermal_conductivity": {"method": "Calculated by the harmonic theory of Allen and Feldman, in r²SCAN+rVV10 without spin, by our plane-wave PAW DFT code. That relaxed the cell's atoms again at its volume, to 0.003 eV/Å, and found its force constants by perturbation theory, at 300 eV and Γ. They were interpolated to 4×4×4 wavevectors, with the long-ranged forces of the Born charges. A mode's diffusivity sums its couplings to the others by the heat flux, and we gave that sum's delta function a Gaussian's standard deviation of 0.47 meV, which is four spacings of the lower half of the modes. The modes have Bose–Einstein statistics, and the structure is frozen at every temperature. Anharmonicity, the long free paths of sound waves, any electrons' heat and a film's interfaces are left out.", "known_error": "It usually reads low, and it failed its check on changes. For about 35 chalcogenide glasses and films at room temperature, it gave a median of about 0.75 of the measured value, and 0.6 to 1.15 for eight in ten. Most bulk selenides read about 0.7, as did Ge₂Sb₂Te₅, the best-measured film, while one laboratory's films and two Te-rich glasses mostly read high. It followed the changes among bulk Ge–Ga–Se glasses, but among like tellurides it did worse than assuming none. Other temperatures are unchecked, and many such glasses soften or crystallise below 600 K.", "at_300_k_w_per_m_k": 0.161, "along_x_y_and_z_at_300_k_w_per_m_k": [0.197, 0.156, 0.13], "by_temperature_w_per_m_k": {"100 K": 0.143, "150 K": 0.153, "200 K": 0.157, "250 K": 0.16, "300 K": 0.161, "400 K": 0.162, "500 K": 0.163, "600 K": 0.163}}, "dielectric_response": {"method": "Perturbation theory in r²SCAN+rVV10 by our DFT code, on one shifted k-point, with the ions' part from the harmonic modes at Γ. One soft mode can dominate that part in a cell.", "known_error": "These weren't checked against measurements, and defect levels in a quenched cell's gap can inflate them. In 99 chalcogenide cells the electronic constant was a median 6% above that of a method in VASP, and the static one 9%. In this cell, the program warned that the k-points may be too few for this response.", "electronic_dielectric_constant": 10.2, "static_dielectric_constant": 13.4, "mean_born_charges_e": {"As": 0.19, "Ge": 1.93, "Se": -1.49}}, "run_times": ["r²SCAN+rVV10 relaxation, perturbation theory with a field and Allen–Feldman sums in our DFT code (98 atoms): 956 s on 16 vCPUs (AMD EPYC)."]}